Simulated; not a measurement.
{"formula": "Mn3Sn", "space_group": "P6_3/mmc", "property": "relaxed structure and ground state", "method": {"name": "RPBE", "program": "dft", "in_general": "The crystal is relaxed with density functional theory in a plane-wave PAW code, using RPBE, a GGA functional, with spin. DFT starts from a learned potential's guess (PET-MAD or PET-OMat) where that lies near the starting structure, and from the starting structure too where the guess goes far. A few collinear magnetic orders are tried wherever a moment survives, and the relaxation keeps the starting symmetry unless such an order lowers it. All this is at 0 K, for perfectly ordered crystals, without zero-point energy, spin–orbit coupling, a Hubbard U or long-range dispersion forces.", "caveats": ["Real crystals have a little extra Mn on the Sn sites. This is the ideal Mn₃Sn."]}, "caution": "Some of these results are doubtful; see the notes after them.", "values": {"volume_Å3_per_atom": 15.49, "density_g_per_cm3": 7.6, "formation_energy_eV_per_atom": 0.069, "band_gap_eV": 0.0, "magnetic_order": "ferrimagnetic", "net_spin_moment_μB_per_formula_unit": 2.38, "largest_atomic_spin_moment_μB": 3.26}, "structure": {"cell": {"a": 5.621, "c": 4.53}, "sites": [["Mn", "6h", 0.8435, 0.687, 0.25], ["Sn", "2c", "1/3", "2/3", 0.25]], "relaxed_in": "RPBE", "starting_structure": "a measured one from the Crystallography Open Database", "before_relaxation": {"space_group": "P6_3/mmc", "cell": {"a": 5.67, "c": 4.53}, "sites": [["Mn", "6h", 0.833, 0.666, 0.25], ["Sn", "2c", "1/3", "2/3", 0.25]]}}, "measured": ["Measured at an unlisted temperature: a = 5.670 Å and c = 4.530 Å (Transactions of the Metallurgical Society of AIME 242, 1661, 1968; COD 1522909). The relaxed volume is 1.7% smaller. In the measured cell, the relaxed fractional coordinates put every atom within 0.11 Å of its measured place."], "notes_on_the_results": {"notes": ["Relaxed Mn₃Sn: space group P6_3/mmc, 8 atoms in the primitive cell, 15.49 Å³ per atom, 7.60 g/cm³", "Neighbours: Mn has 8 Mn (2 at 2.64, 4 at 2.73 and 2 at 2.98 Å) and 4 Sn (2 at 2.81 and 2 at 2.85 Å) [anticuboctahedron]. Sn has 12 Mn (6 at 2.81 and 6 at 2.85 Å) [anticuboctahedron]. The shortest Sn–Sn distance is 3.96 Å.", "DFT ends in this structure both from the starting structure and from a learned potential's guess.", "Formation energy: 0.069 eV per atom, from α-Mn (space group I-43m, taken as ferrimagnetic, unlike the real metal) and grey Sn (space group Fd-3m).", "Magnetism: ferrimagnetic, with a net moment of 2.38 μB per formula unit (μ₀M = 0.449 T). Spins are opposed in 2/3 of the Mn–Mn pairs at 2.64 Å and in 2/3 at 2.73 Å. The moments within atomic spheres, whose radii are about 0.4 of each atom's shortest bond and so grow with it, are Mn 2.81 and −3.26; Sn −0.04 μB.", "This is the lowest state found from 25 collinear starts. On one structure close to the final one, rougher runs with fewer k-points give the states these energies in meV per Mn, by the share of Mn–Mn pairs that are opposed: this order (2/3 at 2.64 Å, 2/3 at 2.73 Å and 2/3 at 2.98 Å), −110; none at 2.64 Å, half at 2.73 Å and none at 2.98 Å, −39; none at 2.64 Å, all at 2.73 Å and none at 2.98 Å, −35; 2/3 at 2.64 Å, 1/3 at 2.73 Å and 2/3 at 2.98 Å, −4.9; parallel, 0. With each relaxed and with the full k-points, this state lies 99 meV per Mn below parallel spins. The list leaves out further states, from +5.4 up.", "By our own fit to the orders' energies, the couplings compete. So a non-collinear order, which this search leaves out, is likely to be lower.", "This order strains the crystal by up to 0.6% and shifts atoms by up to 0.08 Å, which is averaged out in the structure above.", "Band gap (RPBE): none, so it is a metal. The density of states at the Fermi level, averaged over about 0.1 eV, is 0.73 per eV per atom. Its spin polarisation is 30%, in favour of the minority spin."], "on_the_method": {"caveats": ["Its ground state is ferrimagnetic by opposed spins, unequal in size or number, on sites that are all alike in the starting structure."]}}, "run_times": {"this_calculation": ["RPBE single point, 48 runs: from 8 s (8 atoms, 392 k-points, light settings) to 3.5 min (8 atoms, 392 k-points, spin-polarised, light settings) on 4 vCPUs (Intel Xeon), summing to 50 min.", "RPBE single point, 5 runs (spin-polarised): from 27 s (8 atoms, 1,200 k-points) to 1.7 min (8 atoms, 392 k-points, light settings) on 16 vCPUs (Intel Xeon), summing to 5.3 min.", "RPBE relaxation, 4 runs (8 atoms, spin-polarised): from 59 s (150 k-points, 4 steps) to 3.1 min (392 k-points, 7 steps) on 4 vCPUs (Intel Xeon), summing to 8.9 min.", "RPBE relaxation, 6 runs (spin-polarised): from 90 s (8 atoms, 392 k-points, 6 steps) to 6.6 min (16 atoms, 168 k-points, 10 steps) on 16 vCPUs, summing to 18 min.", "RPBE single point with band energies (8 atoms, 1,200 k-points, bands at 311 k-points, spin-polarised): 23 s on 16 vCPUs (AMD EPYC).", "Together these used 10 vCPU-hours."]}}